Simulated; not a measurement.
{"formula": "AgMn7O12", "space_group": "Im-3", "property": "magnetic moments under pressure", "method": {"name": "r²SCAN+U (U = 1.7 eV on Mn), from cells of slightly less and more volume with the shape and atoms relaxed, at 0 K", "program": "dft", "known_error": "In our tests of r²SCAN on three strongly magnetic metals, the net moment's fall with pressure was within 12% of the measured one in two of them, but three times too small in YFe₂, and in 29 crystals whose d ln m/d ln V was 1 or more, another meta-GGA found no magnetic order in half, and typically differed by a factor of two in the rest."}, "notes": ["The remaining notes are on the crystal's structure and ground state.", "r²SCAN+U can choose the wrong magnetic order, or give one to a crystal that really has none."], "caution": "The crystal's structure or ground state is in some doubt; see the notes after the results.", "values": {"log_moment_slope_with_log_volume": 0.41, "hydrostatic_bulk_modulus_GPa": 204}, "structure": {"cell": {"a": 7.348}, "sites": [["Ag", "2a", 0, 0, 0], ["Mn", "6b", 0, 0.5, 0.5], ["Mn", "8c", 0.25, 0.25, 0.25], ["O", "24g", 0, 0.1847, 0.3143]], "relaxed_in": "r²SCAN+U (U = 1.7 eV on Mn)", "starting_structure": "a calculated one from the Alexandria database"}, "ground_state": {"method": "r²SCAN+U", "program": "dft", "energy_above_hull_meV_per_atom": 33, "magnetic_order": "ferromagnetic", "kind_of_order_is_decided_in_this_method": false}, "notes_on_the_results": {"notes": ["With 2% less and more volume (steps of 0.02 in ln V), and the shape and atoms relaxed, in the same magnetic order, the pressure changes by +4.28 and −3.87 GPa, which is a bulk modulus of 204 GPa.", "The integral of the spin density's size, which is 1.41 μB per atom, changes by −0.80% when squeezed and by +0.85% when stretched, so d ln m/d ln V is 0.41. The net moment doesn't change.", "The remaining notes are on the crystal's structure and ground state.", "The Mn ions lie on a symmetry axis and, by a rough count from the net moment, may have their d level partly filled, and no run started from a Jahn–Teller distortion that alternates from ion to ion. So r²SCAN+U could have missed a gap that needs such a distortion, or an order of the orbitals or charges.", "The crystal comes out as a metal with its U, which suits insulators: a U favours moments, and an order of charges or orbitals that would open a gap can be missed."]}, "run_times": {"this_property": ["r²SCAN+U relaxation in a fixed cell, 3 runs (20 atoms, 8×8×8 k-mesh, spin-polarised): from 22 s to 40 s (both of those: 4 steps) on 16 vCPUs (Intel Xeon), summing to 86 s."]}}